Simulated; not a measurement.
{"formula": "Ti8Co2PdSb4", "space_group": "I-42m", "property": "Mössbauer parameters", "of": {"nucleus": "121Sb"}, "method": {"name": "r²SCAN", "program": "dft", "known_error": "In our tests its isomer shifts missed 16 measured ones by 0.5 mm/s on average, and its quadrupole couplings missed 83 measured ones of various elements, three of them Sb's, by 10% in the median."}, "notes": ["The parameters are for atoms at rest. Velocities are for the γ ray of 37.13 keV. The coupling is eQVzz, for the ground level's tabulated quadrupole moment Q of −543 mb (Stone, IAEA, INDC(NDS)-0833, 2021).", "The hyperfine field rests on the calculated magnetic order, leaves out its orbital and dipolar parts, and isn't given as a value. At Sb in Pd₂MnSb it was 15% too large (Phys. Rev. C 13, OSTI 7362589).", "The isomer shift is against InSb, from the density at the nucleus by a straight line that is fitted to the measured shifts of 16 sites. In our tests that line put InSb itself at +0.47 mm/s, and not at zero. How well it ranks similar crystals hasn't been tested.", "Spin–orbit coupling is left out, which can move the gradients at and beside Sb. In our tests it moved some heavy elements' by next to nothing, and Bi's in Bi₂Se₃ by over half.", "The gradients are those of the magnetic state, whose order, uneven filling of the orbitals or slight distortion can give a site a gradient or an asymmetry that the structure's symmetry forbids.", "The remaining notes are on the crystal's structure and ground state.", "r²SCAN puts the magnetic metals Cr, Fe and Co too low in energy beside many of their compounds, so one that has been made can seem unstable, most of all where that element is among its competing phases."], "caution": "The crystal's structure or ground state is in some doubt; see the notes after the results.", "structure": {"cell": {"a": 10.351, "c": 4.93}, "sites": [["Ti", "16j", 0.0774, 0.301, 0.2453], ["Co", "4c", 0, 0.5, 0], ["Pd", "2a", 0, 0, 0], ["Sb", "8i", 0.1519, 0.1519, 0.7202]], "relaxed_in": "r²SCAN", "starting_structure": "a calculated one, made by putting other elements into a structure from the Materials Project or the Crystallography Open Database and relaxing it with the learned potential PET-OMat"}, "values": {"sites": {"Sb": {"isomer_shift_mm_per_s": 1.81, "quadrupole_coupling_mm_per_s": -3.47, "Vzz_1e21_V_per_m2": 7.92, "asymmetry": 0.34, "Vzz_axis": "along c", "contact_hyperfine_field_T": null}}}, "ground_state": {"method": "r²SCAN", "program": "dft", "energy_above_hull_meV_per_atom": 55, "magnetic_order": "antiferromagnetic"}, "notes_on_the_results": {"notes": ["At Sb the calculation gives a contact hyperfine field of size 5.9 T.", "By Löwdin's projections, Sb's valence shell holds 1.57 s and 3.90 p electrons, of which the p orbital along the axis of Vzz holds 1.29 electrons, and the two across it 1.30 each on average. These counts move charge from anions to cations, so they compare only between sites with like neighbours, and to about 0.03 electron. In our tests an imbalance of under 0.2 electron followed the gradient poorly. In a few test crystals an s electron was worth about −19 mm/s of shift, and a p electron +1.", "The remaining notes are on the crystal's structure and ground state.", "DFT often gives a metal weak moments that the real one lacks, so this one's may not be real."]}, "run_times": {"this_property": ["r²SCAN single point with electric field gradients, 2 runs (30 atoms, spin-polarised): 2.2 min (108 k-points) and 2.8 min (192 k-points) on 16 vCPUs (Intel Xeon).", "r²SCAN single point (30 atoms, 160 k-points, spin-polarised): 97 s on 16 vCPUs (AMD EPYC).", "Together these used 1.7 vCPU-hours."]}}